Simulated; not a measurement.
{"formula": "RbTi4O8", "space_group": "Cm", "property": "refractive index and optical absorption", "method": {"name": "r²SCAN+U by independent particles, moved to HSE06's gap, without excitons, local fields, phonons or spin–orbit coupling", "program": "dft", "known_error": "We have no test on magnets, and in our tests on 54 other crystals with direct gaps over 1.2 eV, it missed the refractive index measured below the gap by 3% on average."}, "notes": ["HSE06 can hold up moments and open a false gap in a compound that is really a metal, as many with one d electron or a mixed valence are.", "The onsets share the error of HSE06's gap. In our tests on seven magnetic oxides of Ti or V, HSE06's gap was 0.9 to 2.2 eV wider than the measured one.", "The remaining notes are on the crystal's structure and ground state.", "r²SCAN+U can choose the wrong magnetic order, or give one to a crystal that really has none.", "A U can give moments to a compound with one d electron that really has none, as it does the metal SrVO₃, and VO₂, whose ions really pair.", "With a U, an order of the d orbitals can distort a crystal far more than it really does."], "caution": "Some of these results are doubtful; see the notes after them.", "values": {"refractive_index_at_long_wavelengths": 2.4, "electronic_permittivity": 5.76, "refractive_index_at_589_nm": 1.91, "refractive_index_at_589_nm_by_polarisation": {"nearly perpendicular to the ab plane": 1.48, "at 18° from b": 2.1, "at 20° from a": 2.12}, "birefringence_at_long_wavelengths": 0.275, "birefringence_at_589_nm": 0.642, "abbe_number": null, "onset_of_direct_absorption_at_1_per_μm_eV": 1.22, "onset_above_band_gap_eV": 0.18, "onset_of_direct_absorption_at_10_per_μm_eV": 1.29, "direct_absorption_at_589_nm_per_μm": 8.5, "efficiency_of_an_ideal_solar_cell_0.5_μm_thick_by_direct_absorption_percent": 24.8}, "structure": {"cell": {"a": 14.293, "b": 3.024, "c": 10.153, "beta": 134.36}, "sites": [["Rb", "2a", 0, 0, 0], ["Ti", "2a", 0.147, 0, 0.4854], ["Ti", "2a", 0.3349, 0, 0.1805], ["Ti", "2a", 0.6631, 0, 0.8211], ["Ti", "2a", 0.8467, 0, 0.5109], ["O", "2a", 0.0371, 0, 0.7014], ["O", "2a", 0.2903, 0, 0.942], ["O", "2a", 0.3341, 0, 0.3751], ["O", "2a", 0.3437, 0, 0.6359], ["O", "2a", 0.6587, 0, 0.3642], ["O", "2a", 0.665, 0, 0.6238], ["O", "2a", 0.6953, 0, 0.0343], ["O", "2a", 0.9663, 0, 0.2937]], "relaxed_in": "r²SCAN+U (U = 1.4 eV on Ti)", "starting_structure": "a calculated one from the Alexandria database"}, "ground_state": {"method": "r²SCAN+U", "program": "dft", "energy_above_hull_meV_per_atom": 2, "magnetic_order": "antiferromagnetic", "kind_of_order_is_decided_in_this_method": false}, "notes_on_the_results": {"notes": ["Every transition is moved up by 0.66 eV, which makes the least direct gap 1.20 eV, as in HSE06. The band gap in HSE06 is 1.04 eV, and without phonons nothing is absorbed between the two.", "The transition across r²SCAN+U's least direct gap is forbidden or nearly so: its Kane energy 2|p|²/m is under 0.01 eV. No transition at that point up to 3.0 eV higher has a mean Kane energy of 1 eV. But absorption is strong just above that gap, so the transition across the least direct gap doesn't describe the edge.", "The polarisations' onsets lie close together: their spread, from where one reaches 1 per μm to where all do, is 0.05 eV.", "Up to 8 eV, the mean ε₂, smoothed by 0.1 eV, has peaks of 3.9 at 1.4 eV, 0.49 at 3.3 eV and 6.4 at 5.2 eV.", "Light of 589 nm lies above the direct gap, so the index there is the real part of a complex one, which we haven't tested and which can change fast with the wavelength. The mean index rises by 0.1593 from 656 to 486 nm, for an Abbe number of 5.6, which doesn't count, since the crystal absorbs at or near those wavelengths.", "Sunlight (AM1.5G) offers 46.2 mA/cm² above the band gap of 1.04 eV, of which a film 500 nm thick on a mirror, with no reflection at its front, absorbs 36.4 by direct transitions. With only the radiative loss of a perfect absorber with that gap, a film's efficiency would be 24.8%. That is as uncertain as the absorption near the edge.", "The shift exceeds the gap that it corrects, so the strength of the absorption near the edge is uncertain. Where that absorption is strong, the index is uncertain too, even at long wavelengths. In a magnet one shift for all transitions is crude, and those within an ion's own shell, which colour many such crystals, are missing.", "The remaining notes are on the crystal's structure and ground state.", "The crystal's relaxation began in space group I4/m with 13 atoms in the primitive cell, and didn't keep that symmetry.", "Against the structure on which the magnetic orders were first compared, the lowest one's relaxation shifts atoms by up to 0.08 Å."]}, "run_times": {"this_property": ["HSE06 single point with band energies (26 atoms, 24 k-points, bands at 5 k-points, spin-polarised): 2.8 min on 16 vCPUs (Intel Xeon).", "r²SCAN+U single point with independent-particle optics (26 atoms, 324 k-points, 216 bands, k·p interpolation between the k-points, spin-polarised): 13 min on 16 vCPUs (Intel Xeon).", "r²SCAN+U single point with independent-particle optics (26 atoms, 324 k-points, 1 k-point for the optics, 73 empty bands, spin-polarised): 7.7 min on 16 vCPUs (AMD EPYC).", "Together these used 6.2 vCPU-hours."]}}